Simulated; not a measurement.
{"material": "amorphous Ti₀.₉Al₀.₁O₁.₁₉N₀.₅₁ on GaN", "family": "amorphous insulators on GaN and silicon carbide", "design": {"channel": "GaN", "host": "Ti", "guest": "Al", "share": 0.1, "nitrogen": 0.3}, "what": "one periodic stack of amorphous Ti₀.₉Al₀.₁O₁.₁₉N₀.₅₁ and GaN(0001), with two interfaces", "formula": "Al4Ga120Ti39H18N144O57", "method": "Quenched from the melt with the learned potential PET-MAD, and partly relaxed in r²SCAN with the channel's inner planes held. The barriers use this stack's line-up, HSE06 edges for the channel, and dielectric-dependent PBE0 edges for the vibrating glass. The channel is two mirrored halves, whose backs are capped with hydrogen and face each other across a gap.", "check_against_measurements": {"summary": "Barriers for holes were compared with 18 photoemission values from three groups, mostly of simple oxides on GaN. A change of insulator within one group's values was 0.63 eV off, against 1.03 eV for predicting no change, but among the metal oxides alone it was hardly better than predicting no change. Barriers for electrons failed the same check (1.6 eV off, no better than no change), and oxynitrides, the interface's own dipole and the other properties are unchecked.", "properties": {"barrier for holes": {"bar": "missed, with an error in a change of 0.63 eV, where 0.5 was allowed and predicting no change gives 1.03", "least_change_taken_as_resolved": "0.65 eV"}}, "failed": {"barrier for electrons": "an error in a change of 1.63 eV, against a bar of 0.50 and 1.60 for predicting no change"}}, "known_limit": "Against 12 measured cases on GaN and SiC, ten of this method's conduction edges were within about 0.8 eV, as often high as low. MgO's was about 3 eV too low, and that of an oxide of Al and Ti 1.5 eV too high. So a change in the barrier for electrons between insulators was no better than predicting none.", "caveats": ["By our own rule, a cell is partly crystallised if its cations' strongest Bragg peak is over half a perfect crystal's. Glassy ones have 0.15 to 0.4 of it, and some lie between.", "The hybrid's gaps of these glasses can miss those of real films by about 2 eV either way. Silica's is 9.9 eV against a measured 8.9 (Afanas'ev and Stesmans, 2000), and MgO's barriers on GaN are 2.3 eV for holes and 0.1 for electrons, against a measured 1.2 and 2.8 (Supardan and colleagues, 2019)."], "why_null": "On GaN, this method put the conduction edge about 3 eV too low for MgO, and 1.5 eV too high for an oxide of Al and Ti, so it gives no barrier for electrons for insulators like those.", "against_photoemission": "This very pair wasn't compared. In the check's TiO₂ on GaN, the insulator's conduction edge over the channel's valence edge is 0.53 eV above one group's measured value, and the barrier for holes is 0.34 eV above one group's measured value. Nitrogen moves the valence edge, and this design may miss by another amount.", "quench_ps": 13.8, "partly_crystallised": false, "strongest_bragg_peak_of_the_cations": 0.326, "barriers_ev": {"electrons": null, "holes": -0.112}, "r2scan_gap_at_one_k_point_ev": 1.926, "largest_force_left_ev_angstrom": 0.102, "structure_from_learned_potential": {"lattice_angstrom": [[9.567, 5.524, 0.0], [-9.567, 5.524, 0.0], [0.0, 0.0, 45.849]], "sites_fractional": [["Ga", 0.9975, 0.5001, 0.6133], ["Ga", 0.1629, 0.8314, 0.61], ["Ga", 0.9975, 0.9983, 0.6124], ["Ga", 0.1625, 0.3286, 0.6107], ["Ga", 0.3317, 0.666, 0.6106], ["Ga", 0.3278, 0.162, 0.6112], ["Ga", 0.4953, 0.4949, 0.612], ["Ga", 0.6637, 0.8337, 0.6105], ["Ga", 0.4953, 0.9983, 0.6104], ["Ga", 0.6603, 0.3289, 0.6124], ["Ga", 0.8262, 0.6657, 0.6115], ["Ga", 0.8285, 0.165, 0.6119], ["N", 0.1633, 0.6641, 0.598], ["N", 0.3295, 0.9974, 0.5969], ["N", 0.1625, 0.1623, 0.5969], ["N", 0.3299, 0.4969, 0.5983], ["N", 0.4983, 0.8337, 0.5967], ["N", 0.4954, 0.3298, 0.5976], ["N", 0.6596, 0.6641, 0.5977], ["N", 0.832, 0.0001, 0.598], ["N", 0.6632, 0.1649, 0.5976], ["N", 0.8286, 0.4981, 0.5994], ["N", 0.9946, 0.8303, 0.5974], ["N", 0.996, 0.3327, 0.5988], ["Ga", 0.166, 0.6661, 0.5553], ["Ga", 0.3331, 0.0, 0.5547], ["Ga", 0.1662, 0.1657, 0.5549], ["Ga", 0.3333, 0.4995, 0.5554], ["Ga", 0.5001, 0.8337, 0.5547], ["Ga", 0.4996, 0.3329, 0.5553], ["Ga", 0.6657, 0.6662, 0.5552], ["Ga", 0.8337, 0.0003, 0.5554], ["Ga", 0.6664, 0.1666, 0.5552], ["Ga", 0.8328, 0.4997, 0.556], ["Ga", 0.9992, 0.8334, 0.5551], ["Ga", 0.9994, 0.3333, 0.5557], ["N", 0.0, 0.5, 0.5413], ["N", 0.1667, 0.8333, 0.5413], ["N", 0.0, 0.0, 0.5413], ["N", 0.1667, 0.3333, 0.5413], ["N", 0.3333, 0.6667, 0.5413], ["N", 0.3333, 0.1667, 0.5413], ["N", 0.5, 0.5, 0.5413], ["N", 0.6667, 0.8333, 0.5413], ["N", 0.5, 0.0, 0.5413], ["N", 0.6667, 0.3333, 0.5413], ["N", 0.8333, 0.6667, 0.5413], ["N", 0.8333, 0.1667, 0.5413], ["Ga", 0.0, 0.5, 0.4987], ["Ga", 0.1667, 0.8333, 0.4987], ["Ga", 0.0, 0.0, 0.4987], ["Ga", 0.1667, 0.3333, 0.4987], ["Ga", 0.3333, 0.6667, 0.4987], ["Ga", 0.3333, 0.1667, 0.4987], ["Ga", 0.5, 0.5, 0.4987], ["Ga", 0.6667, 0.8333, 0.4987], ["Ga", 0.5, 0.0, 0.4987], ["Ga", 0.6667, 0.3333, 0.4987], ["Ga", 0.8333, 0.6667, 0.4987], ["Ga", 0.8333, 0.1667, 0.4987], ["N", 0.1667, 0.6667, 0.4847], ["N", 0.3333, 1.0, 0.4847], ["N", 0.1667, 0.1667, 0.4847], ["N", 0.3333, 0.5, 0.4847], ["N", 0.5, 0.8333, 0.4847], ["N", 0.5, 0.3333, 0.4847], ["N", 0.6667, 0.6667, 0.4847], ["N", 0.8333, 1.0, 0.4847], ["N", 0.6667, 0.1667, 0.4847], ["N", 0.8333, 0.5, 0.4847], ["N", 0.0, 0.8333, 0.4847], ["N", 1.0, 0.3333, 0.4847], ["Ga", 0.1667, 0.6667, 0.442], ["Ga", 0.3333, 1.0, 0.442], ["Ga", 0.1667, 0.1667, 0.442], ["Ga", 0.3333, 0.5, 0.442], ["Ga", 0.5, 0.8333, 0.442], ["Ga", 0.5, 0.3333, 0.442], ["Ga", 0.6667, 0.6667, 0.442], ["Ga", 0.8333, 1.0, 0.442], ["Ga", 0.6667, 0.1667, 0.442], ["Ga", 0.8333, 0.5, 0.442], ["Ga", 0.0, 0.8333, 0.442], ["Ga", 1.0, 0.3333, 0.442], ["N", 0.0, 0.5, 0.4281], ["N", 0.1667, 0.8333, 0.4281], ["N", 0.0, 0.0, 0.4281], ["N", 0.1667, 0.3333, 0.4281], ["N", 0.3333, 0.6667, 0.4281], ["N", 0.3333, 0.1667, 0.4281], ["N", 0.5, 0.5, 0.4281], ["N", 0.6667, 0.8333, 0.4281], ["N", 0.5, 0.0, 0.4281], ["N", 0.6667, 0.3333, 0.4281], ["N", 0.8333, 0.6667, 0.4281], ["N", 0.8333, 0.1667, 0.4281], ["Ga", 0.0, 0.5, 0.3854], ["Ga", 0.1667, 0.8333, 0.3854], ["Ga", 0.0, 0.0, 0.3854], ["Ga", 0.1667, 0.3333, 0.3854], ["Ga", 0.3333, 0.6667, 0.3854], ["Ga", 0.3333, 0.1667, 0.3854], ["Ga", 0.5, 0.5, 0.3854], ["Ga", 0.6667, 0.8333, 0.3854], ["Ga", 0.5, 0.0, 0.3854], ["Ga", 0.6667, 0.3333, 0.3854], ["Ga", 0.8333, 0.6667, 0.3854], ["Ga", 0.8333, 0.1667, 0.3854], ["N", 0.1667, 0.6667, 0.3714], ["N", 0.3333, 1.0, 0.3714], ["N", 0.1667, 0.1667, 0.3714], ["N", 0.3333, 0.5, 0.3714], ["N", 0.5, 0.8333, 0.3714], ["N", 0.5, 0.3333, 0.3714], ["N", 0.6667, 0.6667, 0.3714], ["N", 0.8333, 1.0, 0.3714], ["N", 0.6667, 0.1667, 0.3714], ["N", 0.8333, 0.5, 0.3714], ["N", 0.0, 0.8333, 0.3714], ["N", 1.0, 0.3333, 0.3714], ["H", 0.3333, 1.0, 0.3492], ["H", 0.1667, 0.1667, 0.3492], ["H", 0.3333, 0.5, 0.3492], ["H", 0.5, 0.8333, 0.3492], ["H", 0.6667, 0.6667, 0.3492], ["H", 0.6667, 0.1667, 0.3492], ["H", 0.8333, 0.5, 0.3492], ["H", 0.0, 0.8333, 0.3492], ["H", 1.0, 0.3333, 0.3492], ["Ga", 0.0012, 0.5021, 0.0004], ["Ga", 0.1654, 0.8353, 0.9997], ["Ga", 0.0046, 0.0069, 0.9994], ["Ga", 0.1697, 0.3372, 0.9995], ["Ga", 0.3326, 0.6684, 0.0026], ["Ga", 0.3329, 0.1676, 0.9997], ["Ga", 0.5001, 0.5027, 0.9985], ["Ga", 0.6641, 0.8342, 1.0], ["Ga", 0.4979, 0.0016, 0.0014], ["Ga", 0.6687, 0.3353, 0.9982], ["Ga", 0.833, 0.6676, 0.0007], ["Ga", 0.8323, 0.1688, 0.0001], ["N", 0.1633, 0.6687, 0.0149], ["N", 0.3317, 0.0012, 0.0147], ["N", 0.1687, 0.1709, 0.0145], ["N", 0.3356, 0.5022, 0.0147], ["N", 0.5003, 0.8366, 0.0149], ["N", 0.5026, 0.3363, 0.0132], ["N", 0.6659, 0.6692, 0.0137], ["N", 0.8337, 0.0015, 0.0126], ["N", 0.6661, 0.1686, 0.014], ["N", 0.8336, 0.4999, 0.0139], ["N", 0.9986, 0.8366, 0.0133], ["N", 0.0003, 0.3337, 0.0139], ["Ga", 0.1657, 0.667, 0.057], ["Ga", 0.333, 0.0003, 0.0568], ["Ga", 0.1673, 0.1674, 0.0566], ["Ga", 0.3339, 0.4996, 0.0567], ["Ga", 0.5004, 0.834, 0.0571], ["Ga", 0.5006, 0.3339, 0.0559], ["Ga", 0.666, 0.6666, 0.0563], ["Ga", 0.8337, 0.0002, 0.0561], ["Ga", 0.6667, 0.1675, 0.0565], ["Ga", 0.8331, 0.4994, 0.0564], ["Ga", 0.0001, 0.834, 0.0562], ["Ga", 0.0005, 0.3334, 0.0565], ["N", 0.0, 0.5, 0.0706], ["N", 0.1667, 0.8333, 0.0706], ["N", 0.0, 0.0, 0.0706], ["N", 0.1667, 0.3333, 0.0706], ["N", 0.3333, 0.6667, 0.0706], ["N", 0.3333, 0.1667, 0.0706], ["N", 0.5, 0.5, 0.0706], ["N", 0.6667, 0.8333, 0.0706], ["N", 0.5, 0.0, 0.0706], ["N", 0.6667, 0.3333, 0.0706], ["N", 0.8333, 0.6667, 0.0706], ["N", 0.8333, 0.1667, 0.0706], ["Ga", 0.0, 0.5, 0.1133], ["Ga", 0.1667, 0.8333, 0.1133], ["Ga", 0.0, 0.0, 0.1133], ["Ga", 0.1667, 0.3333, 0.1133], ["Ga", 0.3333, 0.6667, 0.1133], ["Ga", 0.3333, 0.1667, 0.1133], ["Ga", 0.5, 0.5, 0.1133], ["Ga", 0.6667, 0.8333, 0.1133], ["Ga", 0.5, 0.0, 0.1133], ["Ga", 0.6667, 0.3333, 0.1133], ["Ga", 0.8333, 0.6667, 0.1133], ["Ga", 0.8333, 0.1667, 0.1133], ["N", 0.1667, 0.6667, 0.1273], ["N", 0.3333, 1.0, 0.1273], ["N", 0.1667, 0.1667, 0.1273], ["N", 0.3333, 0.5, 0.1273], ["N", 0.5, 0.8333, 0.1273], ["N", 0.5, 0.3333, 0.1273], ["N", 0.6667, 0.6667, 0.1273], ["N", 0.8333, 1.0, 0.1273], ["N", 0.6667, 0.1667, 0.1273], ["N", 0.8333, 0.5, 0.1273], ["N", 0.0, 0.8333, 0.1273], ["N", 1.0, 0.3333, 0.1273], ["Ga", 0.1667, 0.6667, 0.1699], ["Ga", 0.3333, 1.0, 0.1699], ["Ga", 0.1667, 0.1667, 0.1699], ["Ga", 0.3333, 0.5, 0.1699], ["Ga", 0.5, 0.8333, 0.1699], ["Ga", 0.5, 0.3333, 0.1699], ["Ga", 0.6667, 0.6667, 0.1699], ["Ga", 0.8333, 1.0, 0.1699], ["Ga", 0.6667, 0.1667, 0.1699], ["Ga", 0.8333, 0.5, 0.1699], ["Ga", 0.0, 0.8333, 0.1699], ["Ga", 1.0, 0.3333, 0.1699], ["N", 0.0, 0.5, 0.1839], ["N", 0.1667, 0.8333, 0.1839], ["N", 0.0, 0.0, 0.1839], ["N", 0.1667, 0.3333, 0.1839], ["N", 0.3333, 0.6667, 0.1839], ["N", 0.3333, 0.1667, 0.1839], ["N", 0.5, 0.5, 0.1839], ["N", 0.6667, 0.8333, 0.1839], ["N", 0.5, 0.0, 0.1839], ["N", 0.6667, 0.3333, 0.1839], ["N", 0.8333, 0.6667, 0.1839], ["N", 0.8333, 0.1667, 0.1839], ["Ga", 0.0, 0.5, 0.2266], ["Ga", 0.1667, 0.8333, 0.2266], ["Ga", 0.0, 0.0, 0.2266], ["Ga", 0.1667, 0.3333, 0.2266], ["Ga", 0.3333, 0.6667, 0.2266], ["Ga", 0.3333, 0.1667, 0.2266], ["Ga", 0.5, 0.5, 0.2266], ["Ga", 0.6667, 0.8333, 0.2266], ["Ga", 0.5, 0.0, 0.2266], ["Ga", 0.6667, 0.3333, 0.2266], ["Ga", 0.8333, 0.6667, 0.2266], ["Ga", 0.8333, 0.1667, 0.2266], ["N", 0.1667, 0.6667, 0.2405], ["N", 0.3333, 1.0, 0.2405], ["N", 0.1667, 0.1667, 0.2405], ["N", 0.3333, 0.5, 0.2405], ["N", 0.5, 0.8333, 0.2405], ["N", 0.5, 0.3333, 0.2405], ["N", 0.6667, 0.6667, 0.2405], ["N", 0.8333, 1.0, 0.2405], ["N", 0.6667, 0.1667, 0.2405], ["N", 0.8333, 0.5, 0.2405], ["N", 0.0, 0.8333, 0.2405], ["N", 1.0, 0.3333, 0.2405], ["H", 0.3333, 1.0, 0.2628], ["H", 0.1667, 0.1667, 0.2628], ["H", 0.3333, 0.5, 0.2628], ["H", 0.5, 0.8333, 0.2628], ["H", 0.6667, 0.6667, 0.2628], ["H", 0.6667, 0.1667, 0.2628], ["H", 0.8333, 0.5, 0.2628], ["H", 0.0, 0.8333, 0.2628], ["H", 1.0, 0.3333, 0.2628], ["O", 0.4864, 0.15, 0.694], ["N", 0.4892, 0.833, 0.9137], ["N", 0.5052, 0.704, 0.7012], ["O", 0.1207, 0.6419, 0.7143], ["Ti", 0.5127, 0.4117, 0.7927], ["O", 0.4713, 0.7037, 0.8556], ["Ti", 0.15, 0.6902, 0.7965], ["Ti", 0.6331, 0.6554, 0.6755], ["O", 0.7972, 0.743, 0.8048], ["O", 0.3355, 0.0068, 0.9139], ["O", 0.4661, 0.3145, 0.9149], ["O", 0.8201, 0.6975, 0.6516], ["O", 0.6362, 0.8341, 0.9595], ["O", 0.3526, 0.8518, 0.8647], ["Ti", 0.3864, 0.5088, 0.8454], ["O", 0.248, 0.3117, 0.854], ["Ti", 0.1575, 0.1712, 0.6734], ["Ti", 0.4302, 0.9773, 0.7637], ["N", 0.6391, 0.5565, 0.7067], ["O", 0.159, 0.9478, 0.699], ["O", 0.4422, 0.5212, 0.8084], ["O", 0.6313, 0.294, 0.6521], ["O", 0.3499, 0.5498, 0.9135], ["Ti", 0.819, 0.388, 0.8145], ["Ti", 0.5262, 0.6735, 0.9331], ["O", 0.0826, 0.7831, 0.818], ["O", 0.0191, 0.917, 0.9087], ["Ti", 0.3133, 0.2074, 0.7569], ["Al", 0.7121, 0.8226, 0.7868], ["Ti", 0.4724, 0.1672, 0.819], ["O", 0.9113, 0.2522, 0.7508], ["N", 0.6705, 0.0046, 0.6979], ["O", 0.8065, 0.3311, 0.6974], ["Ti", 0.3323, 0.9886, 0.6776], ["O", 0.1608, 0.2969, 0.6502], ["O", 0.812, 0.6379, 0.9611], ["Ti", 0.3039, 0.6972, 0.7306], ["N", 0.8245, 0.0166, 0.9162], ["O", 0.0888, 0.4028, 0.702], ["Ti", 0.0498, 0.2674, 0.7299], ["Ti", 0.8488, 0.8768, 0.8959], ["O", 0.4912, 0.0059, 0.9601], ["N", 0.5118, 0.4601, 0.8633], ["N", 0.4286, 0.1556, 0.8601], ["N", 0.3358, 0.1704, 0.9581], ["O", 0.8508, 0.7411, 0.8649], ["N", 0.6801, 0.3311, 0.9549], ["O", 0.8181, 0.5187, 0.8422], ["Ti", 0.0318, 0.1804, 0.933], ["N", 0.6497, 0.9042, 0.8136], ["O", 0.002, 0.4802, 0.9594], ["O", 0.9928, 0.132, 0.6999], ["N", 0.3195, 0.1534, 0.653], ["Ti", 0.475, 0.8494, 0.8301], ["N", 0.3102, 0.6714, 0.9621], ["Al", 0.8578, 0.334, 0.9418], ["O", 0.951, 0.2378, 0.8552], ["Ti", 0.8996, 0.7055, 0.8291], ["Ti", 0.7029, 0.5658, 0.8782], ["N", 0.1758, 0.8567, 0.9584], ["O", 0.3623, 0.6885, 0.6498], ["O", 0.0409, 0.045, 0.9591], ["Ti", 0.8272, 0.0034, 0.6775], ["O", 0.431, 0.9888, 0.8049], ["O", 0.9668, 0.7908, 0.7512], ["O", 0.517, 0.4856, 0.6526], ["Ti", 0.7736, 0.06, 0.8414], ["O", 0.3213, 0.045, 0.7479], ["Ti", 0.4951, 0.5584, 0.7336], ["O", 0.9418, 0.6959, 0.7012], ["O", 0.1529, 0.8445, 0.6504], ["N", 0.1825, 0.2282, 0.908], ["N", 0.3656, 0.2244, 0.7978], ["O", 0.8236, 0.1735, 0.9589], ["N", 0.6355, 0.3375, 0.805], ["O", 0.8013, 0.2051, 0.8082], ["O", 0.2034, 0.6792, 0.913], ["N", 0.2232, 0.7735, 0.7594], ["O", 0.1555, 0.2161, 0.7518], ["Ti", 0.9951, 0.8283, 0.6695], ["O", 0.0, 0.3373, 0.9151], ["Ti", 0.8004, 0.712, 0.7266], ["Ti", 0.5017, 0.178, 0.9397], ["N", 0.5014, 0.5049, 0.9561], ["Ti", 0.991, 0.484, 0.6913], ["Ti", 0.1814, 0.5144, 0.9402], ["O", 0.3205, 0.2818, 0.6987], ["Ti", 0.1033, 0.3281, 0.8761], ["N", 0.6731, 0.6721, 0.9099], ["Al", 0.7682, 0.1319, 0.7719], ["Ti", 0.6476, 0.8739, 0.7276], ["Ti", 0.678, 0.5144, 0.9391], ["Ti", 0.4618, 0.2974, 0.675], ["O", 0.6109, 0.1264, 0.9112], ["N", 0.4669, 0.3902, 0.7536], ["N", 0.6466, 0.7038, 0.7533], ["Ti", 0.1046, 0.8037, 0.7294], ["O", 0.4783, 0.8463, 0.7468], ["O", 0.9723, 0.5187, 0.7949], ["O", 0.3526, 0.8521, 0.6975], ["N", 0.9946, 0.9953, 0.6544], ["O", 0.6059, 0.0334, 0.8553], ["O", 0.8333, 0.9605, 0.8607], ["Ti", 0.1694, 0.993, 0.9366], ["Al", 0.3353, 0.3313, 0.9404], ["Ti", 0.6625, 0.9905, 0.9325], ["O", 0.3144, 0.5493, 0.7423], ["O", 0.4751, 0.9844, 0.6512], ["Ti", 0.3467, 0.7004, 0.887], ["O", 0.0043, 0.5115, 0.6533], ["N", 0.7941, 0.8415, 0.7015], ["Ti", 0.4836, 0.8221, 0.6729], ["N", 0.1827, 0.3509, 0.9579], ["O", 0.6582, 0.8396, 0.6517], ["O", 0.7667, 0.9723, 0.7616], ["O", 0.2131, 0.5137, 0.8648], ["O", 0.3115, 0.7107, 0.8112], ["Ti", 0.3753, 0.2802, 0.8778], ["Ti", 0.679, 0.1835, 0.6783], ["Ti", 0.3177, 0.8238, 0.9407], ["O", 0.7537, 0.4813, 0.9041], ["O", 0.6076, 0.1107, 0.7595], ["O", 0.8002, 0.1474, 0.6524], ["Ti", 0.464, 0.029, 0.8825]]}, "structure_after_r2scan": {"lattice_angstrom": [[9.567, 5.524, 0.0], [-9.567, 5.524, 0.0], [0.0, 0.0, 45.849]], "sites_fractional": [["Ga", 0.001, 0.4996, 0.6134], ["Ga", 0.1657, 0.8315, 0.6103], ["Ga", 0.0002, 0.9984, 0.6128], ["Ga", 0.1654, 0.3289, 0.6109], ["Ga", 0.334, 0.6652, 0.6107], ["Ga", 0.3307, 0.1621, 0.6115], ["Ga", 0.4988, 0.4952, 0.6126], ["Ga", 0.6663, 0.8334, 0.6112], ["Ga", 0.4983, 0.9978, 0.6109], ["Ga", 0.6636, 0.3288, 0.6129], ["Ga", 0.8297, 0.6663, 0.6119], ["Ga", 0.8311, 0.1644, 0.6122], ["N", 0.1661, 0.6643, 0.598], ["N", 0.3326, 0.9974, 0.5972], ["N", 0.1652, 0.1625, 0.597], ["N", 0.3332, 0.4968, 0.5984], ["N", 0.5008, 0.8332, 0.597], ["N", 0.4986, 0.3301, 0.598], ["N", 0.6627, 0.6642, 0.5981], ["N", 0.834, 0.9995, 0.5982], ["N", 0.6658, 0.1647, 0.5978], ["N", 0.8318, 0.4983, 0.5997], ["N", 0.9977, 0.8307, 0.5975], ["N", 0.9985, 0.332, 0.5988], ["Ga", 0.1664, 0.6661, 0.5553], ["Ga", 0.3335, 0.0001, 0.5549], ["Ga", 0.1664, 0.1656, 0.5551], ["Ga", 0.3338, 0.4994, 0.5555], ["Ga", 0.5005, 0.8338, 0.5549], ["Ga", 0.4999, 0.333, 0.5555], ["Ga", 0.666, 0.6662, 0.5554], ["Ga", 0.8339, 0.0002, 0.5556], ["Ga", 0.6667, 0.1666, 0.5554], ["Ga", 0.8331, 0.4997, 0.5562], ["Ga", 0.9995, 0.8334, 0.5553], ["Ga", 0.9996, 0.3332, 0.5558], ["N", 0.0, 0.5, 0.5413], ["N", 0.1667, 0.8333, 0.5413], ["N", 0.0, 0.0, 0.5413], ["N", 0.1667, 0.3333, 0.5413], ["N", 0.3333, 0.6667, 0.5413], ["N", 0.3333, 0.1667, 0.5413], ["N", 0.5, 0.5, 0.5413], ["N", 0.6667, 0.8333, 0.5413], ["N", 0.5, 0.0, 0.5413], ["N", 0.6667, 0.3333, 0.5413], ["N", 0.8333, 0.6667, 0.5413], ["N", 0.8333, 0.1667, 0.5413], ["Ga", 0.0, 0.5, 0.4987], ["Ga", 0.1667, 0.8333, 0.4987], ["Ga", 0.0, 0.0, 0.4987], ["Ga", 0.1667, 0.3333, 0.4987], ["Ga", 0.3333, 0.6667, 0.4987], ["Ga", 0.3333, 0.1667, 0.4987], ["Ga", 0.5, 0.5, 0.4987], ["Ga", 0.6667, 0.8333, 0.4987], ["Ga", 0.5, 0.0, 0.4987], ["Ga", 0.6667, 0.3333, 0.4987], ["Ga", 0.8333, 0.6667, 0.4987], ["Ga", 0.8333, 0.1667, 0.4987], ["N", 0.1667, 0.6667, 0.4847], ["N", 0.3333, 1.0, 0.4847], ["N", 0.1667, 0.1667, 0.4847], ["N", 0.3333, 0.5, 0.4847], ["N", 0.5, 0.8333, 0.4847], ["N", 0.5, 0.3333, 0.4847], ["N", 0.6667, 0.6667, 0.4847], ["N", 0.8333, 1.0, 0.4847], ["N", 0.6667, 0.1667, 0.4847], ["N", 0.8333, 0.5, 0.4847], ["N", 0.0, 0.8333, 0.4847], ["N", 1.0, 0.3333, 0.4847], ["Ga", 0.1667, 0.6667, 0.442], ["Ga", 0.3333, 1.0, 0.442], ["Ga", 0.1667, 0.1667, 0.442], ["Ga", 0.3333, 0.5, 0.442], ["Ga", 0.5, 0.8333, 0.442], ["Ga", 0.5, 0.3333, 0.442], ["Ga", 0.6667, 0.6667, 0.442], ["Ga", 0.8333, 1.0, 0.442], ["Ga", 0.6667, 0.1667, 0.442], ["Ga", 0.8333, 0.5, 0.442], ["Ga", 0.0, 0.8333, 0.442], ["Ga", 1.0, 0.3333, 0.442], ["N", 0.0, 0.5, 0.4281], ["N", 0.1667, 0.8333, 0.4281], ["N", 0.0, 0.0, 0.4281], ["N", 0.1667, 0.3333, 0.4281], ["N", 0.3333, 0.6667, 0.4281], ["N", 0.3333, 0.1667, 0.4281], ["N", 0.5, 0.5, 0.4281], ["N", 0.6667, 0.8333, 0.4281], ["N", 0.5, 0.0, 0.4281], ["N", 0.6667, 0.3333, 0.4281], ["N", 0.8333, 0.6667, 0.4281], ["N", 0.8333, 0.1667, 0.4281], ["Ga", 0.0, 0.5, 0.3854], ["Ga", 0.1667, 0.8333, 0.3854], ["Ga", 0.0, 0.0, 0.3854], ["Ga", 0.1667, 0.3333, 0.3854], ["Ga", 0.3333, 0.6667, 0.3854], ["Ga", 0.3333, 0.1667, 0.3854], ["Ga", 0.5, 0.5, 0.3854], ["Ga", 0.6667, 0.8333, 0.3854], ["Ga", 0.5, 0.0, 0.3854], ["Ga", 0.6667, 0.3333, 0.3854], ["Ga", 0.8333, 0.6667, 0.3854], ["Ga", 0.8333, 0.1667, 0.3854], ["N", 0.1667, 0.6667, 0.3714], ["N", 0.3333, 1.0, 0.3714], ["N", 0.1667, 0.1667, 0.3714], ["N", 0.3333, 0.5, 0.3714], ["N", 0.5, 0.8333, 0.3714], ["N", 0.5, 0.3333, 0.3714], ["N", 0.6667, 0.6667, 0.3714], ["N", 0.8333, 1.0, 0.3714], ["N", 0.6667, 0.1667, 0.3714], ["N", 0.8333, 0.5, 0.3714], ["N", 0.0, 0.8333, 0.3714], ["N", 1.0, 0.3333, 0.3714], ["H", 0.3333, 1.0, 0.3492], ["H", 0.1667, 0.1667, 0.3492], ["H", 0.3333, 0.5, 0.3492], ["H", 0.5, 0.8333, 0.3492], ["H", 0.6667, 0.6667, 0.3492], ["H", 0.6667, 0.1667, 0.3492], ["H", 0.8333, 0.5, 0.3492], ["H", 0.0, 0.8333, 0.3492], ["H", 1.0, 0.3333, 0.3492], ["Ga", 0.0018, 0.5021, 0.0001], ["Ga", 0.1664, 0.8368, 0.9997], ["Ga", 0.0063, 0.0076, 0.9989], ["Ga", 0.17, 0.3381, 0.9996], ["Ga", 0.3338, 0.6697, 0.0028], ["Ga", 0.3356, 0.1677, 0.0002], ["Ga", 0.5009, 0.5031, 0.9995], ["Ga", 0.6658, 0.8356, 0.9998], ["Ga", 0.4996, 0.0024, 0.0014], ["Ga", 0.6708, 0.3364, 0.9981], ["Ga", 0.8326, 0.6675, 0.0003], ["Ga", 0.8336, 0.169, 0.9996], ["N", 0.1638, 0.6693, 0.0146], ["N", 0.3333, 0.0011, 0.015], ["N", 0.1701, 0.1715, 0.0143], ["N", 0.3356, 0.5029, 0.0149], ["N", 0.5022, 0.8376, 0.015], ["N", 0.505, 0.337, 0.0136], ["N", 0.6672, 0.6706, 0.0139], ["N", 0.8357, 0.0025, 0.0124], ["N", 0.6682, 0.1693, 0.0138], ["N", 0.8354, 0.5013, 0.0138], ["N", 0.999, 0.8371, 0.013], ["N", 0.0005, 0.3341, 0.0138], ["Ga", 0.1656, 0.667, 0.0568], ["Ga", 0.3332, 0.0002, 0.0569], ["Ga", 0.1674, 0.1675, 0.0565], ["Ga", 0.3337, 0.4996, 0.0569], ["Ga", 0.5006, 0.8342, 0.0571], ["Ga", 0.501, 0.3339, 0.0561], ["Ga", 0.6663, 0.6669, 0.0564], ["Ga", 0.8339, 0.0004, 0.0559], ["Ga", 0.667, 0.1676, 0.0564], ["Ga", 0.8333, 0.4995, 0.0563], ["Ga", 1.0, 0.834, 0.0561], ["Ga", 0.0003, 0.3334, 0.0563], ["N", 0.0, 0.5, 0.0706], ["N", 0.1667, 0.8333, 0.0706], ["N", 0.0, 0.0, 0.0706], ["N", 0.1667, 0.3333, 0.0706], ["N", 0.3333, 0.6667, 0.0706], ["N", 0.3333, 0.1667, 0.0706], ["N", 0.5, 0.5, 0.0706], ["N", 0.6667, 0.8333, 0.0706], ["N", 0.5, 0.0, 0.0706], ["N", 0.6667, 0.3333, 0.0706], ["N", 0.8333, 0.6667, 0.0706], ["N", 0.8333, 0.1667, 0.0706], ["Ga", 0.0, 0.5, 0.1133], ["Ga", 0.1667, 0.8333, 0.1133], ["Ga", 0.0, 0.0, 0.1133], ["Ga", 0.1667, 0.3333, 0.1133], ["Ga", 0.3333, 0.6667, 0.1133], ["Ga", 0.3333, 0.1667, 0.1133], ["Ga", 0.5, 0.5, 0.1133], ["Ga", 0.6667, 0.8333, 0.1133], ["Ga", 0.5, 0.0, 0.1133], ["Ga", 0.6667, 0.3333, 0.1133], ["Ga", 0.8333, 0.6667, 0.1133], ["Ga", 0.8333, 0.1667, 0.1133], ["N", 0.1667, 0.6667, 0.1273], ["N", 0.3333, 1.0, 0.1273], ["N", 0.1667, 0.1667, 0.1273], ["N", 0.3333, 0.5, 0.1273], ["N", 0.5, 0.8333, 0.1273], ["N", 0.5, 0.3333, 0.1273], ["N", 0.6667, 0.6667, 0.1273], ["N", 0.8333, 1.0, 0.1273], ["N", 0.6667, 0.1667, 0.1273], ["N", 0.8333, 0.5, 0.1273], ["N", 0.0, 0.8333, 0.1273], ["N", 1.0, 0.3333, 0.1273], ["Ga", 0.1667, 0.6667, 0.1699], ["Ga", 0.3333, 1.0, 0.1699], ["Ga", 0.1667, 0.1667, 0.1699], ["Ga", 0.3333, 0.5, 0.1699], ["Ga", 0.5, 0.8333, 0.1699], ["Ga", 0.5, 0.3333, 0.1699], ["Ga", 0.6667, 0.6667, 0.1699], ["Ga", 0.8333, 1.0, 0.1699], ["Ga", 0.6667, 0.1667, 0.1699], ["Ga", 0.8333, 0.5, 0.1699], ["Ga", 0.0, 0.8333, 0.1699], ["Ga", 1.0, 0.3333, 0.1699], ["N", 0.0, 0.5, 0.1839], ["N", 0.1667, 0.8333, 0.1839], ["N", 0.0, 0.0, 0.1839], ["N", 0.1667, 0.3333, 0.1839], ["N", 0.3333, 0.6667, 0.1839], ["N", 0.3333, 0.1667, 0.1839], ["N", 0.5, 0.5, 0.1839], ["N", 0.6667, 0.8333, 0.1839], ["N", 0.5, 0.0, 0.1839], ["N", 0.6667, 0.3333, 0.1839], ["N", 0.8333, 0.6667, 0.1839], ["N", 0.8333, 0.1667, 0.1839], ["Ga", 0.0, 0.5, 0.2266], ["Ga", 0.1667, 0.8333, 0.2266], ["Ga", 0.0, 0.0, 0.2266], ["Ga", 0.1667, 0.3333, 0.2266], ["Ga", 0.3333, 0.6667, 0.2266], ["Ga", 0.3333, 0.1667, 0.2266], ["Ga", 0.5, 0.5, 0.2266], ["Ga", 0.6667, 0.8333, 0.2266], ["Ga", 0.5, 0.0, 0.2266], ["Ga", 0.6667, 0.3333, 0.2266], ["Ga", 0.8333, 0.6667, 0.2266], ["Ga", 0.8333, 0.1667, 0.2266], ["N", 0.1667, 0.6667, 0.2405], ["N", 0.3333, 1.0, 0.2405], ["N", 0.1667, 0.1667, 0.2405], ["N", 0.3333, 0.5, 0.2405], ["N", 0.5, 0.8333, 0.2405], ["N", 0.5, 0.3333, 0.2405], ["N", 0.6667, 0.6667, 0.2405], ["N", 0.8333, 1.0, 0.2405], ["N", 0.6667, 0.1667, 0.2405], ["N", 0.8333, 0.5, 0.2405], ["N", 0.0, 0.8333, 0.2405], ["N", 1.0, 0.3333, 0.2405], ["H", 0.3333, 1.0, 0.2628], ["H", 0.1667, 0.1667, 0.2628], ["H", 0.3333, 0.5, 0.2628], ["H", 0.5, 0.8333, 0.2628], ["H", 0.6667, 0.6667, 0.2628], ["H", 0.6667, 0.1667, 0.2628], ["H", 0.8333, 0.5, 0.2628], ["H", 0.0, 0.8333, 0.2628], ["H", 1.0, 0.3333, 0.2628], ["O", 0.4918, 0.1497, 0.6941], ["N", 0.4949, 0.8424, 0.9129], ["N", 0.5107, 0.7032, 0.7015], ["O", 0.1241, 0.6361, 0.7149], ["Ti", 0.5319, 0.4064, 0.7959], ["O", 0.4645, 0.6974, 0.8563], ["Ti", 0.1534, 0.6925, 0.7971], ["Ti", 0.6389, 0.6547, 0.6764], ["O", 0.8179, 0.7648, 0.8039], ["O", 0.3403, 0.0048, 0.9147], ["O", 0.4756, 0.3177, 0.9158], ["O", 0.8275, 0.6991, 0.6519], ["O", 0.6404, 0.8375, 0.9593], ["O", 0.3589, 0.8552, 0.8639], ["Ti", 0.3824, 0.5042, 0.8453], ["O", 0.2314, 0.32, 0.8563], ["Ti", 0.1674, 0.1764, 0.6732], ["Ti", 0.4364, 0.9793, 0.7636], ["N", 0.6504, 0.5582, 0.7075], ["O", 0.1673, 0.9464, 0.6994], ["O", 0.4572, 0.5153, 0.81], ["O", 0.6376, 0.2946, 0.6525], ["O", 0.3471, 0.5528, 0.9137], ["Ti", 0.8469, 0.3987, 0.8228], ["Ti", 0.5196, 0.6672, 0.9356], ["O", 0.0928, 0.7917, 0.8184], ["O", 0.0495, 0.9495, 0.9039], ["Ti", 0.327, 0.2101, 0.7598], ["Al", 0.7194, 0.8289, 0.7866], ["Ti", 0.4867, 0.16, 0.8227], ["O", 0.9248, 0.2577, 0.7485], ["N", 0.6803, 0.0084, 0.6989], ["O", 0.8193, 0.3295, 0.6971], ["Ti", 0.337, 0.9869, 0.6781], ["O", 0.1674, 0.3004, 0.6503], ["O", 0.8074, 0.6358, 0.9609], ["Ti", 0.3105, 0.6932, 0.7309], ["N", 0.8267, 0.013, 0.9137], ["O", 0.1111, 0.4047, 0.7016], ["Ti", 0.0673, 0.2689, 0.73], ["Ti", 0.9017, 0.9443, 0.8863], ["O", 0.4939, 0.0071, 0.9603], ["N", 0.5013, 0.4578, 0.8653], ["N", 0.4236, 0.1548, 0.8628], ["N", 0.3429, 0.1719, 0.9589], ["O", 0.837, 0.7707, 0.8648], ["N", 0.6852, 0.3312, 0.955], ["O", 0.832, 0.5511, 0.8412], ["Ti", 0.0511, 0.1926, 0.9333], ["N", 0.6526, 0.897, 0.8161], ["O", 0.0052, 0.4794, 0.959], ["O", 0.0034, 0.1311, 0.7006], ["N", 0.3241, 0.1526, 0.6532], ["Ti", 0.4672, 0.8427, 0.8303], ["N", 0.32, 0.6773, 0.9621], ["Al", 0.8615, 0.3338, 0.9414], ["O", 0.923, 0.332, 0.8518], ["Ti", 0.9131, 0.7331, 0.8306], ["Ti", 0.6952, 0.5833, 0.8791], ["N", 0.1789, 0.8626, 0.9584], ["O", 0.3638, 0.684, 0.6499], ["O", 0.0444, 0.0457, 0.9585], ["Ti", 0.8373, 0.0048, 0.6784], ["O", 0.434, 0.981, 0.8045], ["O", 0.9737, 0.7882, 0.7519], ["O", 0.5238, 0.486, 0.6532], ["Ti", 0.7656, 0.0681, 0.8353], ["O", 0.3278, 0.0481, 0.7485], ["Ti", 0.5046, 0.5554, 0.7353], ["O", 0.9483, 0.7001, 0.7015], ["O", 0.1582, 0.8447, 0.6507], ["N", 0.2012, 0.2252, 0.911], ["N", 0.3834, 0.2233, 0.8001], ["O", 0.8288, 0.1731, 0.958], ["N", 0.6492, 0.3281, 0.8128], ["O", 0.8119, 0.1954, 0.805], ["O", 0.2083, 0.6866, 0.9143], ["N", 0.2275, 0.771, 0.7595], ["O", 0.1711, 0.2231, 0.7538], ["Ti", 0.0011, 0.8297, 0.67], ["O", 0.0002, 0.3356, 0.9128], ["Ti", 0.8093, 0.7157, 0.7273], ["Ti", 0.5111, 0.1847, 0.9392], ["N", 0.4988, 0.5038, 0.9577], ["Ti", 0.0059, 0.4778, 0.6911], ["Ti", 0.192, 0.5274, 0.9403], ["O", 0.3288, 0.2866, 0.6982], ["Ti", 0.0759, 0.3514, 0.8721], ["N", 0.6461, 0.6513, 0.9117], ["Al", 0.7771, 0.1396, 0.7682], ["Ti", 0.6491, 0.8718, 0.7275], ["Ti", 0.6757, 0.5155, 0.9378], ["Ti", 0.4691, 0.2957, 0.6749], ["O", 0.6178, 0.1305, 0.9112], ["N", 0.4853, 0.3913, 0.7561], ["N", 0.6543, 0.7063, 0.7539], ["Ti", 0.1103, 0.8003, 0.7297], ["O", 0.482, 0.8448, 0.7473], ["O", 0.9899, 0.5151, 0.7988], ["O", 0.3583, 0.8502, 0.6976], ["N", 0.0005, 0.9974, 0.6547], ["O", 0.6036, 0.053, 0.8513], ["O", 0.9111, 0.0629, 0.8557], ["Ti", 0.179, 0.0054, 0.9362], ["Al", 0.343, 0.3325, 0.9417], ["Ti", 0.6691, 0.9908, 0.9316], ["O", 0.3274, 0.5506, 0.7437], ["O", 0.483, 0.9837, 0.6516], ["Ti", 0.3544, 0.7096, 0.8883], ["O", 0.0159, 0.5094, 0.6533], ["N", 0.8018, 0.8435, 0.7019], ["Ti", 0.4857, 0.8177, 0.6725], ["N", 0.1856, 0.3541, 0.9581], ["O", 0.6627, 0.8386, 0.6522], ["O", 0.7682, 0.9743, 0.7616], ["O", 0.1965, 0.5257, 0.8661], ["O", 0.3122, 0.7031, 0.8116], ["Ti", 0.3654, 0.2787, 0.8797], ["Ti", 0.6877, 0.1822, 0.6785], ["Ti", 0.3204, 0.8357, 0.9411], ["O", 0.7564, 0.4972, 0.9024], ["O", 0.6127, 0.1151, 0.7586], ["O", 0.8071, 0.1466, 0.6526], ["Ti", 0.4701, 0.0331, 0.8828]]}, "definitions": "The barrier for holes is the channel's valence edge less the insulator's, and that for electrons is the insulator's conduction edge less the channel's. By our own rule, the glass's valence edge passes over one filled level for every 20 anions, which in oxides usually puts it 0.2 to 0.7 eV under the highest, and with nitrogen can put it further. Its conduction edge passes over up to as many empty levels that are spread over fewer than ten atoms.", "run_times": ["r²SCAN and HSE06 on the channel's crystal (4 atoms): 11 s on 16 vCPUs (Intel Xeon).", "melt, quench and vibrations of the glass with PET-MAD, 6 runs (108 atoms): 963 to 1,600 s each on 4 vCPUs (AMD EPYC, Intel Xeon).", "r²SCAN relaxation of the glass in the DFT code, 6 runs (108 atoms): 218 to 569 s each on 16 vCPUs (Intel Xeon).", "levels of the glass in the DFT code, once with HSE06 and twice with dielectric-dependent PBE0, 6 runs (108 atoms): 482 to 728 s each on 16 vCPUs (Intel Xeon).", "melt and quench of the insulator on the channel with PET-MAD, 10 runs (292 atoms): 790 to 1,456 s each on 16 vCPUs (AMD EPYC, Intel Xeon).", "r²SCAN relaxation of the stack in the DFT code, 10 runs (382 atoms): 451 to 1,203 s each on 16 vCPUs (Intel Xeon)."]}